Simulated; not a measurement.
{"formula": "Y3GeSe2", "space_group": "Immm", "property": "orbital make-up of the electronic states", "method": {"name": "r²SCAN, with Löwdin's projections of the states", "program": "our DFT code", "known_error": "In our tests on 61 crystals, our DFT code and VASP agreed within 0.05 eV on a centre and 1 point on a share nine times in ten, but another choice of orbitals often changes a share by 10 to 60% of itself, and typically moves a centre by 0.1 eV, or by 0.3 for an early metal's d and 0.7 for a metal's p."}, "notes": ["Our DFT code projects the states on free atoms' orbitals, made orthogonal by Löwdin's method, and our own script averages over energy, so counts and shares are approximate.", "A shell's centre is the mean energy of the middle 80% of its filled states, over all its element's atoms, and its marks are the means around their 10% and 90% points. Its count includes its share of the bonds, so a formally empty shell has one too.", "Energies are from the Fermi level, and states are counted down to −17 eV. A shell may have gaps between its marks, so its centre is a mean and needn't be a level. Weight in a distant band can pull a mark far out, and the centre too.", "Densities of states are of both spins, and are converged to about 5%, except beside narrow peaks and in dips. Those at the Fermi level are averaged over about 0.1 eV, so beside a steep edge they take in its tail.", "The rest of the states lies in shells that aren't named, such as most elements' outer s, or in no orbital, as between the atoms. Most metals' empty p shells aren't projected on, so their neighbours' counts and shares take in part of that weight.", "The d shell of Y is wide enough to take in part of the neighbours' states, so its weight in the filled states and at the Fermi level can be too high.", "These states are calculated without spin–orbit coupling, which would split Se 4p."], "caution": "The crystal's structure or ground state is in some doubt; see the notes after the results.", "values": {"filled_shells": {"Y 4d": {"electrons_per_atom": 2.0, "centre_eV": null, "lower_mark_eV": null, "upper_mark_eV": -0.7}, "Ge 4s": {"electrons_per_atom": 1.3, "centre_eV": -8.59, "lower_mark_eV": -8.9, "upper_mark_eV": -7.4}, "Ge 4p": {"electrons_per_atom": 3.3, "centre_eV": -2.09, "lower_mark_eV": -3.5, "upper_mark_eV": -1.4}, "Se 4p": {"electrons_per_atom": 4.7, "centre_eV": -4.83, "lower_mark_eV": -5.8, "upper_mark_eV": -3.8}}, "states_at_the_fermi_level_per_eV_per_atom": 0.27, "mean_states_per_eV_per_atom_in_ranges_from_the_fermi_level": {"−1.5 to 0 eV": 0.18, "−0.3 to 0 eV": 0.23, "0 to 0.3 eV": 0.31, "0 to 1.5 eV": 0.48}, "shares_at_the_fermi_level_percent": {"Y 4d": 81, "Ge 4p": 7, "Se 4p": 7, "the rest": 5}, "states_at_the_fermi_level_per_eV_per_atom_of_its_element": {"Y 4d": 0.44, "Ge 4s": 0.003, "Ge 4p": 0.11, "Se 4p": 0.055}}, "structure": {"cell": {"a": 4.12, "b": 5.79, "c": 12.386}, "sites": [["Y", "2a", 0, 0, 0], ["Y", "4i", 0, 0, 0.3422], ["Ge", "2d", 0.5, 0, 0.5], ["Se", "4j", 0.5, 0, 0.169]], "relaxed_in": "r²SCAN", "starting_structure": "a calculated one, made by putting other elements into a structure from the Materials Project or the Crystallography Open Database and relaxing it with the learned potential PET-OMat"}, "ground_state": {"method": "r²SCAN", "program": "our DFT code", "energy_above_hull_meV_per_atom": 0, "magnetic_order": "none"}, "notes_on_the_results": {"notes": ["Part of Y 4d lies far down, among the s bands, which pull its lower mark down to −9.4 eV, and can pull its centre too, which comes out at −3.46 eV, so neither is given as a value.", "Within 1.5 eV of the Fermi level the density of states, per eV and atom and averaged over about 0.1 eV, is highest (0.77) at the upper end of that range. Within 1.5 eV of the Fermi level it is lowest (0.11) at −0.90 eV.", "The remaining notes are on the crystal's structure and ground state.", "Learned potentials relaxed some other structures of this formula and put them higher, and DFT didn't calculate them, so one may still be lower."]}, "run_times": {"this_property": ["Our DFT code, r²SCAN single point with density of states (6 atoms, 9×9×9 k-mesh, 17×17×17 k-mesh for the density of states): 25 s on 16 vCPUs (AMD EPYC)."]}}